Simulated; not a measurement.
{"formula": "Nd3NiGaSe7", "space_group": "P6_3", "property": "electric field gradients and quadrupole couplings", "method": {"name": "r²SCAN", "program": "our DFT code", "known_error": "In our tests on 74 crystals, none a known magnet or with a U, 83 quadrupole couplings lay typically 10% from the measured ones, but small ones can be far off, and in four salts with nearly degenerate d orbitals Fe's Mössbauer splittings were mostly 1.6 to 3 times too large."}, "notes": ["The gradients are for atoms at rest. Vzz is the tensor's principal value of largest size. A coupling is the size of eQVzz/h, for the isotope's tabulated quadrupole moment Q (Stone, IAEA, INDC(NDS)-0833, 2021). A site's number counts its element's sites in the structure's order.", "The gradient at Ni is less sure than the known error says. In our repeats of gradients over 0.3 × 10²¹ V/m² that passed our other checks, our DFT code's and VASP's sizes differed by over a quarter at 17 of 48 sites of Ni and 12 of 44 of Ir, against 4% of all others.", "The gradients are those of the magnetic state, whose order, uneven filling of the orbitals or slight distortion can give a site a gradient or an asymmetry that the structure's symmetry forbids. Where it makes a site's atoms differ, the largest is given. An NQR line leaves out the hyperfine field of that order, which would split it.", "Any hyperfine field from the 4f moments of Nd is left out.", "The remaining notes are on the crystal's structure and ground state.", "Nd is calculated as trivalent, with its 4f electrons held in the core, so their moment and levels are left out. Its PAW file is pslibrary's, regenerated with an added f projector that was set by agreement with VASP.", "r²SCAN can choose the wrong magnetic order, or give one to a crystal that really has none."], "caution": "The crystal's structure or ground state is in some doubt; see the notes after the results.", "values": {"sites": {"Nd": {"Vzz_1e21_V_per_m2": null}, "Ni": {"Vzz_1e21_V_per_m2": 1.09, "asymmetry": 0.01, "isotope": "61Ni", "quadrupole_coupling_size_MHz": 4.27, "highest_NQR_line_MHz": 2.14}, "Ga": {"Vzz_1e21_V_per_m2": 0.96, "asymmetry": 0.0, "Vzz_axis": "along c (towards a neighbouring Se)", "isotope": "69Ga", "quadrupole_coupling_size_MHz": 3.97, "highest_NQR_line_MHz": 1.98}, "Se1": {"Vzz_1e21_V_per_m2": 17.5, "asymmetry": 0.0}, "Se2": {"Vzz_1e21_V_per_m2": 14.9, "asymmetry": 0.1}, "Se3": {"Vzz_1e21_V_per_m2": -8.44, "asymmetry": 0.11}}}, "structure": {"cell": {"a": 10.238, "c": 6.559}, "sites": [["Nd", "6c", 0.1628, 0.3763, 0], ["Ni", "2a", 0, 0, 0.1744], ["Ga", "2b", "1/3", "2/3", 0.5797], ["Se", "2b", "1/3", "2/3", 0.2163], ["Se", "6c", 0.086, 0.5611, 0.7246], ["Se", "6c", 0.1018, 0.23, 0.4101]], "relaxed_in": "r²SCAN", "starting_structure": "a calculated one from the Materials Project"}, "ground_state": {"method": "r²SCAN", "program": "our DFT code", "energy_above_hull_meV_per_atom": 0, "magnetic_order_without_4f_moments": "antiferromagnetic"}, "notes_on_the_results": {"notes": ["In 10²¹ V/m², Vzz comes out as −9.37 (asymmetry 0.34) at Nd. That isn't given as a value, since the 4f electrons are frozen as a round shell, which leaves out their own gradient.", "By Löwdin's projections, Ga's p orbital along the axis of Vzz holds 0.60 electrons, and the two across it 0.59 each on average. These counts move charge from anions to cations, so they compare only between sites with like neighbours, and to about 0.03 electron. In our tests an imbalance of under 0.2 electron followed the gradient poorly.", "The remaining notes are on the crystal's structure and ground state.", "Without a U, the gap in r²SCAN of a compound with moments on an open d shell can be several times too narrow."]}, "run_times": {"this_property": ["Our DFT code, r²SCAN single point with electric field gradients (48 atoms, 48 k-points, spin-polarised): 11 min on 16 vCPUs (AMD EPYC).", "Our DFT code, r²SCAN single point (48 atoms, 48 k-points, spin-polarised): 19 min on 16 vCPUs (AMD EPYC).", "Together these used 8.0 vCPU-hours."]}}